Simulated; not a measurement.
{"formula": "Nb2O5", "space_group": "C2/m", "property": "Bader charges", "method": {"name": "r²SCAN, with Bader's analysis of the density", "program": "our DFT code", "known_error": "In our tests on over 100 crystals, our DFT code's and VASP's mean charges of an element differed by 0.01 e in the median, and by about 0.3 e at most, in perchlorates, where our DFT code's match a calculation with all the electrons."}, "notes": ["Sites are numbered by element in the order of the structure's list, and are given only where an element's atoms differ by 0.05 e or more.", "A Bader charge is not an oxidation state: in a salt it's usually smaller, and in an alloy it also counts how the atoms share the space.", "Our own script averages the atoms' charges, and gives any maximum of the density on a bond between two like atoms of a non-metal or metalloid to those atoms.", "The remaining notes are on the crystal's structure and ground state.", "The gap in r²SCAN is typically 20 to 30% too narrow, by our tests."], "caution": "The crystal's structure or ground state is in some doubt; see the notes after the results.", "values": {"mean_charges_e": {"Nb": 2.88, "O": -1.15}, "charges_of_unlike_sites_e": {"O1": -1.15, "O2": -1.08, "O3": -1.23}, "mean_basin_volumes_Å3": {"Nb": 9.5, "O": 15.3}}, "structure": {"cell": {"a": 12.895, "b": 3.824, "c": 3.983, "beta": 90.7}, "sites": [["Nb", "4i", 0.1464, 0, 0.0665], ["O", "2a", 0, 0, 0], ["O", "4i", 0.1488, 0, 0.5121], ["O", "4i", 0.3152, 0, 0.996]], "relaxed_in": "r²SCAN", "starting_structure": "a calculated one from the Materials Project"}, "ground_state": {"method": "r²SCAN", "program": "our DFT code", "energy_above_hull_meV_per_atom": 8, "magnetic_order": "none"}, "notes_on_the_results": {"notes": ["The basins leave out 3% of the cell, where the density is under 0.001 electrons per bohr³.", "The remaining notes are on the crystal's structure and ground state.", "The crystal lies 8 meV per atom above another structure of this formula, a measured one (COD 1528678) in space group C2/c."]}, "run_times": {"this_property": ["Our DFT code, r²SCAN single point with Bader charges (7 atoms, 400 k-points): 9 s on 4 vCPUs (AMD EPYC)."]}}